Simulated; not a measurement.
{"formula": "NaCu2AsSe4", "space_group": "I-42m", "property": "effective masses", "method": {"name": "r²SCAN without spin–orbit coupling or phonons, as the bare bands' conductivity masses, averaged over each edge's carriers at 300 K", "program": "The DFT code and BoltzTraP2 26.3.1"}, "notes": ["A carrier's mass is the harmonic mean over directions.", "The distance to the next band is the least at one k-point, among the states within 0.1 eV of the edge.", "A density-of-states mass gives the effective density of states at 300 K, and can lie under the conductivity mass where a band isn't parabolic.", "Coordinates of k are in the reciprocal axes of the conventional cell.", "The remaining notes are on the crystal's structure and ground state.", "r²SCAN puts Cu's and Ag's filled d levels too high, so such a compound's gap is typically 0.6 to 1.1 eV too narrow, and can close."], "caution": "Some of these results are doubtful; see the notes after them.", "structure": {"cell": {"a": 6.095, "c": 10.146}, "sites": [["Na", "2a", 0, 0, 0], ["Cu", "4d", 0, 0.5, 0.25], ["As", "2b", 0, 0, 0.5], ["Se", "8i", 0.2193, 0.2193, 0.3573]], "relaxed_in": "r²SCAN", "starting_structure": "a calculated one from the Alexandria database"}, "values": {"electron_mass_mₑ": 0.16, "electron_masses_by_direction_mₑ": {"in the ab plane": 0.18, "along c": 0.12}, "electron_density_of_states_mass_mₑ": 0.14, "effective_density_of_conduction_states_at_300_K_per_cm3": 1.3e+18, "conduction_bottom_at": "Γ", "distance_to_the_next_conduction_band_eV": 1.72, "hole_mass_mₑ": 0.77, "hole_masses_by_direction_mₑ": {"in the ab plane": 0.86, "along c": 0.64}, "hole_density_of_states_mass_mₑ": 1.6, "effective_density_of_valence_states_at_300_K_per_cm3": 4.9e+19, "valence_top_at": "zone-boundary point k = (0.5, 0.5, 0)", "distance_to_the_next_valence_band_eV": 0.08}, "ground_state": {"method": "r²SCAN", "program": "dft", "energy_above_hull_meV_per_atom": 47, "magnetic_order": "none"}, "notes_on_the_results": {"notes": ["The gap of these bands, 0.45 eV, is well under HSE06's with spin–orbit coupling, 1.22, so a light band's mass is probably too light."], "on_the_method": {"known_error": "These bands' gap is far from HSE06's, which our tests don't cover, and a light band's mass can then be off by a factor of two or more."}}, "run_times": {"this_property": ["r²SCAN single point with band energies, 2 runs (8 atoms, 5×5×5 k-mesh): 18 s (bands at 34 k-points) and 41 s (bands at 83 k-points) on 4 vCPUs (Intel Xeon).", "r²SCAN single point with band energies, 4 runs (8 atoms, 5×5×5 k-mesh): from 19 s (bands at 249 k-points) to 56 s (bands at 320 k-points) on 16 vCPUs (Intel Xeon), summing to 1.9 min.", "BoltzTraP2, band interpolation and Boltzmann transport (8 atoms, 4 bands, 512 irreducible k-points): 13 s on 4 vCPUs (AMD EPYC).", "Together these used 35 vCPU-minutes."]}}